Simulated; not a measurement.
{"fragment": "SiH4", "formula": "SiH4", "covered_by": "Me-amd*, 4 in the cell, or 2.7 a nm²", "abbreviations": {"Me-amd": "N,N'-dimethylacetamidinate, C4H9N2"}, "face": "CoSi₂(111)", "about": "Part of a network of reactions for the thermal atomic layer deposition of CoSi2 on itself. The slab was cut from the crystal at rev-vdW-DF2's lattice (a = 5.349 Å), and is 10.7 Å thick, with its lowest 50% of atoms held and Si outermost. In rev-vdW-DF2 it had the lowest surface energy of 18 endings of 9 low-index faces that aren't polar, each in its smallest cell, at chemical potentials midway between those of the film's equilibria with its two neighbouring solids. In rev-vdW-DF2's tests of this slab with Cl, CO and an adatom, a finer k-mesh than the energies' moved an energy of adsorption by up to 0.02 eV (1.6%), a wider cell (where the site was the same) by 0.01 eV (1.2%), and more held layers by 0.09 eV (7.5%), where the percentages are of those energies' mean size.", "method": "Plane-wave PAW DFT in our DFT code. rev-vdW-DF2 made the structures and vibrations, from starts that learned potentials proposed, and r²SCAN+rVV10, optB88-vdW and RPBE are single points on those structures. optB88-vdW is close kin to rev-vdW-DF2, so their agreement shows little. RPBE has no dispersion, so it binds large fragments too weakly, to the slab and to each other. A star marks what is adsorbed. Energies are electronic, with no zero-point energy unless they say so. PET-MAD ran with D3 dispersion. The slab is Co48Si96, with its lowest 72 atoms held, in a cell of 1.49 nm² by 30 Å, with a dipole correction. Its k-mesh is 2×2 shifted for structures and 3×3 shifted for energies, which are extrapolated from a Gaussian smearing of 0.2 eV. Each energy had a search for lower electronic states. rev-vdW-DF2's also tested for a magnet, and the other methods have spin only where it found one. In a bond or a structure the slab's atoms are marked (s) and the layer's (l), and z is from the slab's highest atom under the layer alone. Atoms count as bonded within 1.22 times the sum of their covalent radii plus 0.1 Å, and hollows of different stacking aren't told apart. Wavenumbers are with the slab held still, so by the reduced mass the stretch of a bond to one of its atoms is too low, by up to about half where that atom is much the lighter. The layer is held still too, so the stretch of a heavy atom's bond to one of its light atoms can be several times too low. The layer's copies are spectators, and whatever the equation names is added to them. Every structure has that same count, which stay whole on the slab but are arranged anew, and its energy is taken against the layer alone, as its own search arranged it, which needn't be the lowest way. What is added can squeeze the spectators into the rest of a small cell, which can cost more than on a wide face at this coverage. Only a metal atom that is added, bare or in a complex, may bond to spectators, and not if one of its ligands is their like. Any other bond to one counts as another species, and so as another step. Whether such a layer would form, or last at a process's temperature, isn't tested here.", "the_layer_alone_in_rev-vdW-DF2": {"copies_by_their_bonds": {"N to 1 Co; N to 1 Si": 3, "N to 1 Co and 1 Si; N to 1 Si": 1}}, "known_errors": ["Against 9 binding energies of H, O and small molecules on Ru, Rh and Ir, derived from measurements, the mean absolute error was 0.33 eV (29% of the mean size) in rev-vdW-DF2, 0.49 (43%) in r²SCAN+rVV10, 0.33 (29%) in optB88-vdW and 0.29 (25%) in RPBE. In rev-vdW-DF2, all of them were too strong. RPBE's error is mostly that of NH₃ and two alkanes, which it binds too weakly or not at all. In rev-vdW-DF2, 7 differences between them of over 0.2 eV (0.61 on average) were 25% off, and 100% had the right sign. So rev-vdW-DF2 missed our pass mark (0.2 eV and 25%, with differences under 50% off and 85% right in sign). Trends between faces are barely tested. No measured case had a halogen, a precursor or a large ligand, or was on Mo or a compound.", "That check is of clean faces. Among spectators only two values were checked, water's binding among O on Ru and CO's barrier to burning among O on Rh (with 0.44 of a layer, against the measured 0.5), and the mean absolute error was 0.18 eV (20% of the mean size) in rev-vdW-DF2, 0.33 (37%) in r²SCAN+rVV10, 0.18 (21%) in optB88-vdW and 0.27 (30%) in RPBE. These are too few for a pass.", "A lower arrangement may exist. A fragment that is no step's reactant has seldom had such a start.", "Of 161 random states and tops on covered faces, a search twice as long from another seed found one lower by over 0.1 eV for 29 (18%), by 1.12 eV at most, and only a higher one for 25. It found one for 1 of the 2 that had none.", "In 14 random cases with no spin in the narrower cells, VASP's r²SCAN+rVV10 gave the saddles' heights over their two ends within 0.008 eV of this program's on average (1.0% of their mean size), and 0.04 eV at worst."], "search": "The learned potential PET-MAD relaxed 56 starts, and then 32 changes to the lowest. The starts brought the free molecule down onto the layer or into a hole in it, or took its poses from the clean face, so a lower form may lie behind a barrier. Another learned potential relaxed the lowest again. DFT relaxed 4 of the proposed structures.", "reaction": "SiH4(g) → SiH4*", "its_energy_eV": {"covered": {"rev-vdW-DF2": -0.42, "r²SCAN+rVV10": -0.43, "optB88-vdW": -0.52, "RPBE": 0.34, "range": "0.86 eV, 201% of their mean size (0.10 eV without RPBE)", "signs": "differ, but only by RPBE's"}, "clean": {"rev-vdW-DF2": -0.21, "r²SCAN+rVV10": -0.21, "optB88-vdW": -0.26, "RPBE": 0.09}}, "rise_from_the_clean_face_eV": {"rev-vdW-DF2": -0.21, "r²SCAN+rVV10": -0.22, "optB88-vdW": -0.26, "RPBE": 0.25, "range": "0.51 eV, 217% of their mean size (0.05 eV without RPBE)", "signs": "differ, but only by RPBE's"}, "in_rev-vdW-DF2": {"bonded": "it lies clear of the slab", "bonded_on_the_clean_face": "no bond to the slab", "bonds_to_the_slab_Å": "none, and the nearest contact is 3.22 Å", "own_bonds_Å": {"Si1–H2": 1.49, "Si1–H3": 1.49, "Si1–H4": 1.49, "Si1–H5": 1.5}, "bader_charge_e": -0.04, "bader_charges_e": {"Si1": 2.6, "H2": -0.65, "H3": -0.66, "H4": -0.65, "H5": -0.68}, "work_function_eV": {"the_layer_alone": 2.4, "with_it": 2.55}, "wavenumbers_cm-1": "61 69 79 146 175 254 828 865 878 918 936 2088 2150 2171 2200", "to_the_nearest_spectators_Å": ["H4–H(l) 2.42", "H2–H(l) 2.89", "Si1–H(l) 3.18"], "structure_Å": "Si1 0.00 0.00 3.29; H2 -1.21 0.44 2.54; H3 1.14 0.94 3.10; H4 0.40 -1.38 2.90; H5 -0.33 0.00 4.76; H(l) 2.12 -2.54 4.15; H(l) -4.01 0.11 3.18; H(l) -2.08 -2.39 3.09"}, "notes": ["Some of the clean face's values are from a cell of another width."], "run_times": ["a search for a fragment's layers with the learned potential PET-MAD (249 atoms): 7,604 s on 16 vCPUs (AMD EPYC).", "anneals by molecular dynamics, and relaxations with a learned potential, and not DFT (204 atoms): 134 s on one shared H100.", "relaxations with a learned potential, and not DFT, 2 runs (204 to 209 atoms): 2 s each on one shared H100.", "rev-vdW-DF2 relaxation of a slab in our DFT code, 9 runs (204 to 209 atoms): 276 to 682 s each on 16 vCPUs (AMD EPYC, Intel Xeon).", "rev-vdW-DF2 single point on a slab in our DFT code, with a search for lower electronic states, 3 runs (204 to 209 atoms): 312 to 501 s each on 32 vCPUs (AMD EPYC, Intel Xeon).", "a search for a fragment's poses with the learned potential PET-MAD (149 atoms): 226 s on 16 vCPUs (AMD EPYC).", "a search for a fragment's poses among spectators with the learned potential PET-MAD (209 atoms): 852 s on 16 vCPUs (Intel Xeon).", "r²SCAN+rVV10 single point on a slab in our DFT code, with a search for lower electronic states, 3 runs (204 to 209 atoms): 215 to 687 s each on 32 vCPUs (AMD EPYC, Intel Xeon).", "optB88-vdW single point on a slab in our DFT code, with a search for lower electronic states, 3 runs (204 to 209 atoms): 58 to 76 s each on 32 vCPUs (AMD EPYC).", "RPBE single point on a slab in our DFT code, with a search for lower electronic states, 3 runs (204 to 209 atoms): 43 to 142 s each on 32 vCPUs (AMD EPYC, Intel Xeon).", "rev-vdW-DF2 single point on a slab in our DFT code, with a search for lower electronic states, 2 runs (204 atoms): 73 to 116 s each on 16 vCPUs (AMD EPYC, Intel Xeon).", "rev-vdW-DF2 force constants of an adsorbate by finite differences in our DFT code (209 atoms): 1,388 s on 16 vCPUs (Intel Xeon)."]}